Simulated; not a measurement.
{"formula": "Sc2AgSn3", "space_group": "C2/c", "property": "relaxed structure and formation energy", "method": {"name": "r²SCAN", "program": "dft", "known_error": "On alloys and other crystals with few anions or none in our tests, it missed measured formation enthalpies by 0.05 eV per atom and volumes by 1.5% on average. Its competing phases and elements may have used any of our builds. Put on one zero, their energies agreed within 0.13 meV per atom in nine of ten, but about one magnetic run in fifty ended in another state."}, "notes": ["A learned potential took the relaxation's first steps, and DFT finished it. No distortion of lower symmetry was looked for, except any that an order of spins or orbitals brings, so the crystal may be unstable against one.", "The values with spin–orbit coupling rest on a further run, with no atom moved. All the others leave it out.", "The hull is built from a list of measured and predicted phases of these elements, in the same method. Most of those were relaxed by a learned potential and then loosely by DFT, which in a few left the potential's cell as it was.", "In our tests the cohesive energies of 22 transition metals missed by 0.4 eV per atom on average, and a compound carries its elements' errors in proportion.", "The states at the Fermi level are averaged over about 0.1 eV.", "A label such as Sn1 counts that element's sites, in the structure's order.", "The formation energy is relative to hcp Sc (ferromagnetic in r²SCAN, unlike the real metal; the moments lower that metal by about 40 meV per Sc atom), fcc Ag and grey Sn.", "Our list of phases has no other structure of this formula, so none was compared.", "r²SCAN puts grey tin, the reference for Sn, about 0.1 eV per atom too far below white tin, the metal (against the real difference in Mehl et al., arXiv:2010.07168). So a metal's formation energy can be about 0.1 eV too high for each Sn atom, as our fit to measured intermetallics also finds, with a wide scatter. That changes its energy above the hull only where elemental Sn is a competing phase."], "values": {"formation_energy_eV_per_atom": -0.382, "energy_above_hull_meV_per_atom": 104, "cohesive_energy_eV_per_atom": 3.83, "band_gap_eV": 0.0, "states_at_fermi_level_per_eV_per_atom": 0.53, "unenhanced_sommerfeld_coefficient_mJ_per_K2_per_mol_of_atoms": 1.25, "density_g_per_cm3": 6.87, "volume_Å3_per_atom": 22.33, "magnetic_order": "none", "formation_energy_with_spin_orbit_eV_per_atom": -0.382, "band_gap_with_spin_orbit_eV": 0.0, "states_at_fermi_level_with_spin_orbit_per_eV_per_atom": 0.53, "dimensions_of_bonding": 3, "is_polar": false, "nearest_neighbours_Å": {"Ag–Sn": 2.94, "Sc–Sn": 2.99}, "neighbours": {"Sc": "8 Sn at 2.99 to 3.36 Å, 3 Sc (1 at 3.25 and 2 at 3.35 Å) and 1 Ag at 3.53 Å", "Ag": "6 Sn at 2.94 to 3.09 Å, 2 Ag at 2.95 Å and 2 Sc at 3.53 Å", "Sn1": "2 Ag at 2.95 and 3.09 Å, 4 Sn (2 at 2.97 and 2 at 3.49 Å) and 4 Sc (2 at 2.99 and 2 at 3.06 Å)", "Sn2": "2 Ag at 2.94 and 3.03 Å, 6 Sc at 3.00 to 3.36 Å and 4 Sn (1 at 3.27, 2 at 3.35 and 1 at 3.49 Å)"}, "lowest_mixture_of_other_formulas": [{"formula": "ScSn2", "space_group": "I4_1/amd", "share_of_atoms": 0.5, "formation_energy_eV_per_atom": -0.473, "structure_is_from": "the Materials Project"}, {"formula": "ScAgSn", "space_group": "P6_3mc", "share_of_atoms": 0.5, "formation_energy_eV_per_atom": -0.499, "structure_is_by_analogy": true}], "energy_above_that_mixture_meV_per_atom": 104}, "structure": {"cell": {"a": 15.364, "b": 6.035, "c": 5.872, "beta": 100.21}, "sites": [["Sc", "8f", 0.1658, 0.134, 0.0856], ["Ag", "4e", 0, 0.4729, 0.25], ["Sn", "4e", 0, 0.9612, 0.25], ["Sn", "8f", 0.1633, 0.3667, 0.5756]], "relaxed_in": "r²SCAN", "before_relaxation": {"source": "a calculated one from the Alexandria database", "space_group": "C2/c", "cell": {"a": 15.39, "b": 6.058, "c": 5.897, "beta": 99.8}, "sites": [["Sc", "8f", 0.1659, 0.1345, 0.0846], ["Ag", "4e", 0, 0.4668, 0.25], ["Sn", "4e", 0, 0.958, 0.25], ["Sn", "8f", 0.1639, 0.3662, 0.5753]]}}, "notes_on_the_results": {"notes": ["The ScAgSn in the mixture lies 9 meV per atom below a measured form, which is in space group Ima2 (COD 4307155).", "No lower state came from starting with parallel or opposed spins."]}, "run_times": {"relaxation_and_ground_state": ["The learned potential PET-MAD, first guess at the structure, which DFT may not use (12 atoms): 15 s on 4 vCPUs (AMD EPYC).", "r²SCAN single point, 2 runs (12 atoms): 15 s (120 k-points, light settings) and 39 s (48 k-points, spin-polarised) on 4 vCPUs (Intel Xeon).", "r²SCAN single point, 9 runs: from 18 s (12 atoms, 120 k-points, spin-polarised, light settings) to 42 s (24 atoms, 60 k-points, spin-polarised, light settings) on 16 vCPUs (Intel Xeon), summing to 3.6 min.", "r²SCAN relaxation (12 atoms, 160 k-points, 6 steps): 33 s on 16 vCPUs (Intel Xeon).", "r²SCAN single point with band energies (12 atoms, 160 k-points, bands at 258 k-points): 40 s on 16 vCPUs (Intel Xeon).", "r²SCAN single point with density of states (12 atoms, 75 k-points, 600-point k-mesh for the density of states): 45 s on 16 vCPUs (Intel Xeon).", "r²SCAN+SOC single point with density of states (12 atoms, 75 k-points, 600-point k-mesh for the density of states): 88 s on 16 vCPUs (Intel Xeon).", "Together these used 1.9 vCPU-hours."]}}